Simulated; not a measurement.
{"formula": "Cs2PaF7", "space_group": "C2/c", "property": "phonon spectrum", "method": {"name": "harmonic phonons by finite displacements in r²SCAN", "program": "The DFT code for the forces and phonopy 4.13 for the interpolation, with our own scripts for the force constants and sums", "known_error": "In our tests of r²SCAN on insulators without moments, the highest optical frequency at Γ, without any longitudinal shift, was typically 1.3% from the measured one (91 crystals) and the entropy at 298 K 1.2% (62), with nine in ten within about 6 and 4%, but one soft polar mode was 30% too low."}, "notes": ["The force constants are from frozen waves at 6 distinct wavevectors, on a superlattice that is at least 14 Å across.", "The LO–TO splitting is from Born charges and ε∞ found by perturbation theory with r²SCAN.", "The sums over the modes are given whether or not the crystal survives to each temperature, and leave out anharmonicity and thermal expansion.", "An instability between the calculated wavevectors could be missed, as could a weak one to a uniform strain.", "The Debye temperature is that of a Debye spectrum with the same mean frequency, and can lie far from the usual one, which rests on the sound waves.", "The dispersion's lines are in the reciprocal axes of the conventional cell, and run from Γ up to the wave that doubles the primitive cell. A point with * is interpolated, which is least sure for the lowest branches, and can make a real mode imaginary. At ζ = 0 the longitudinal modes have their shift for that direction.", "Wavevectors q are in the reciprocal axes of the conventional cell.", "The vibrations are calculated without spin–orbit coupling, which can shift them with such heavy atoms.", "The remaining notes are on the crystal's structure and ground state.", "Few compounds of Pa have been made, so a missing competing phase is likelier than usual.", "Where empty 5f levels set the gap, that in r²SCAN can be far narrower than a hybrid functional's, and we haven't tested it against measurement.", "With spin–orbit coupling a gap in r²SCAN is usually too narrow, so it needn't be nearer the real one than the gap without."], "caution": "Some of these results are doubtful; see the notes after them.", "values": {"has_imaginary_modes": null, "highest_frequency_cm-1": 540, "optical_frequencies_at_gamma_cm-1": [42, 44, 49, 52, 53, 56, 58, 64, 66, 72, 75, 78, 80, 83, 92, 97, 102, 107, 117, 119, 122, 147, 163, 163, 166, 170, 174, 185, 189, 198, 201, 223, 228, 230, 242, 245, 258, 270, 278, 290, 292, 313, 334, 337, 344, 355, 361, 373, 377, 380, 390, 394, 394, 410, 426, 526, 539], "frequencies_at_zone_boundary_cm-1": {"q = (1, 0, 0)": [18, 36, 40, 40, 41, 49, 51, 55, 58, 65, 65, 68, 74, 77, 79, 84, 84, 90, 96, 101, 108, 115, 117, 120, 144, 163, 163, 166, 168, 181, 182, 190, 198, 205, 222, 233, 234, 236, 246, 272, 272, 279, 291, 292, 316, 333, 338, 348, 359, 366, 372, 379, 380, 387, 397, 403, 405, 496, 526, 540], "q = (1/2, 1/2, 0)": [29, 31, 34, 42, 48, 50, 54, 56, 61, 61, 63, 64, 65, 74, 76, 77, 85, 94, 98, 99, 107, 117, 120, 122, 146, 162, 164, 165, 168, 177, 184, 187, 199, 203, 226, 229, 232, 238, 247, 259, 271, 285, 288, 294, 317, 332, 334, 348, 351, 366, 375, 381, 387, 391, 395, 410, 418, 480, 527, 539], "q = (0, 0, 1/2)": [33, 33, 38, 38, 52, 52, 58, 58, 61, 61, 66, 66, 69, 69, 76, 76, 88, 88, 94, 94, 115, 115, 128, 128, 159, 159, 175, 175, 180, 180, 185, 185, 213, 213, 225, 225, 233, 233, 259, 259, 271, 271, 291, 291, 325, 325, 349, 349, 361, 361, 373, 373, 386, 386, 396, 396, 444, 444, 535, 535], "q = (1, 0, 1/2)": [35, 35, 37, 37, 45, 45, 52, 52, 60, 60, 64, 64, 70, 70, 81, 81, 86, 86, 100, 100, 115, 115, 126, 126, 160, 160, 173, 173, 179, 179, 180, 180, 208, 208, 220, 220, 238, 238, 258, 258, 270, 270, 292, 292, 324, 324, 349, 349, 360, 360, 376, 376, 387, 387, 395, 395, 447, 447, 535, 535], "q = (1/2, 1/2, 1/2)": [38, 40, 42, 51, 52, 54, 55, 56, 58, 59, 63, 65, 70, 72, 74, 76, 79, 83, 96, 98, 115, 115, 126, 130, 159, 160, 171, 175, 176, 178, 179, 182, 207, 213, 221, 222, 230, 237, 250, 257, 274, 276, 289, 291, 323, 324, 340, 341, 360, 367, 378, 378, 383, 383, 414, 424, 428, 439, 535, 536]}, "dispersion_cm-1": {"(ζ, 0, 0)": {"ζ = 0": [0, 0, 0, 42, 44, 49, 52, 56, 58, 64, 66, 71, 72, 76, 78, 80, 83, 92, 98, 102, 107, 117, 122, 126, 147, 163, 163, 166, 170, 174, 185, 189, 198, 207, 223, 228, 238, 242, 245, 258, 270, 278, 292, 293, 313, 334, 337, 344, 355, 361, 373, 378, 379, 390, 394, 394, 426, 504, 526, 539], "ζ = 1/2*": [14, 23, 37, 38, 45, 51, 53, 55, 56, 60, 66, 69, 71, 77, 77, 80, 84, 91, 100, 101, 108, 117, 121, 121, 146, 162, 163, 166, 169, 178, 184, 188, 198, 206, 221, 231, 235, 239, 246, 266, 270, 279, 292, 292, 315, 333, 338, 345, 357, 364, 369, 378, 380, 391, 394, 399, 416, 500, 527, 539], "ζ = 1": [18, 36, 40, 40, 41, 49, 51, 55, 58, 65, 65, 68, 74, 77, 79, 84, 84, 90, 96, 101, 108, 115, 117, 120, 144, 163, 163, 166, 168, 181, 182, 190, 198, 205, 222, 233, 234, 236, 246, 272, 272, 279, 291, 292, 316, 333, 338, 348, 359, 366, 372, 379, 380, 387, 397, 403, 405, 496, 526, 540]}, "(0, ζ, 0)": {"ζ = 0": [0, 0, 0, 42, 44, 49, 52, 53, 56, 58, 64, 66, 74, 75, 78, 80, 92, 94, 97, 102, 115, 117, 119, 122, 147, 163, 163, 166, 170, 174, 185, 191, 198, 201, 228, 230, 233, 242, 251, 258, 270, 278, 290, 292, 313, 334, 339, 344, 355, 365, 373, 377, 379, 390, 394, 410, 426, 483, 526, 539], "ζ = 1/2*": [20, 29, 43, 46, 48, 51, 53, 54, 58, 61, 63, 65, 68, 69, 70, 83, 88, 93, 97, 99, 106, 117, 120, 123, 146, 162, 165, 165, 168, 177, 184, 188, 199, 203, 227, 229, 232, 239, 244, 261, 272, 285, 288, 293, 317, 332, 333, 348, 350, 370, 371, 377, 383, 390, 394, 410, 448, 462, 527, 539], "ζ = 1": [18, 36, 40, 40, 41, 49, 51, 55, 58, 65, 65, 68, 74, 77, 79, 84, 84, 90, 96, 101, 108, 115, 117, 120, 144, 163, 163, 166, 168, 181, 182, 190, 198, 205, 222, 233, 234, 236, 246, 272, 272, 279, 291, 292, 316, 333, 338, 348, 359, 366, 372, 379, 380, 387, 397, 403, 405, 496, 526, 540]}, "(0, 0, ζ)": {"ζ = 0": [0, 0, 0, 42, 44, 49, 52, 54, 57, 58, 64, 66, 72, 78, 78, 80, 83, 92, 102, 106, 107, 118, 122, 147, 155, 163, 166, 170, 174, 178, 185, 189, 198, 223, 228, 229, 232, 242, 245, 258, 270, 279, 291, 292, 313, 334, 337, 355, 361, 369, 373, 379, 380, 390, 394, 394, 426, 465, 526, 539], "ζ = 1/4*": [17, 19, 35, 46, 47, 51, 51, 56, 59, 61, 63, 68, 69, 71, 74, 80, 83, 91, 97, 102, 113, 116, 121, 139, 156, 162, 170, 174, 175, 179, 183, 189, 205, 216, 226, 232, 232, 234, 253, 260, 269, 275, 291, 292, 318, 330, 341, 354, 359, 366, 373, 375, 383, 389, 395, 395, 431, 458, 530, 538], "ζ = 1/2": [33, 33, 38, 38, 52, 52, 58, 58, 61, 61, 66, 66, 69, 69, 76, 76, 88, 88, 94, 94, 115, 115, 128, 128, 159, 159, 175, 175, 180, 180, 185, 185, 213, 213, 225, 225, 233, 233, 259, 259, 271, 271, 291, 291, 325, 325, 349, 349, 361, 361, 373, 373, 386, 386, 396, 396, 444, 444, 535, 535]}}, "density_of_states": {"bin_width_cm-1": 40, "percent_of_modes": [4, 22, 11, 5, 12, 9, 6, 5, 7, 10, 3, 1, 0, 3]}, "mean_frequency_cm-1": 207, "mean_frequency_by_element_cm-1": {"Cs": 64, "Pa": 142, "F": 257}, "debye_temperature_of_the_mean_frequency_K": 398, "widest_gap_cm-1": 22, "branch_groups": [{"branches": 32, "range_cm-1": [0, 191], "kinetic_energy_percent": {"F": 49, "Cs": 37, "Pa": 14}}, {"branches": 12, "range_cm-1": [197, 295], "kinetic_energy_percent": {"F": 94}}, {"branches": 14, "range_cm-1": [313, 504], "kinetic_energy_percent": {"F": 94}}, {"branches": 2, "range_cm-1": [526, 540], "kinetic_energy_percent": {"F": 100}}], "zero_point_energy_meV_per_atom": 38.5, "vibrational_free_energy_meV_per_atom": {"50 K": 38, "100 K": 33, "200 K": 13, "298 K": -17, "600 K": -149, "1000 K": -382}, "vibrational_entropy_J_per_K_mol_atoms": {"50 K": 5.4, "100 K": 12.8, "200 K": 24.7, "298 K": 33.2, "600 K": 49.6, "1000 K": 62.1}, "isochoric_heat_capacity_J_per_K_mol_atoms": {"50 K": 7.8, "100 K": 13.8, "200 K": 20.0, "298 K": 22.4, "600 K": 24.2, "1000 K": 24.7}, "isochoric_specific_heat_at_298_K_J_per_g_K": 0.355, "mean_on_site_force_constant_N_per_m": {"Cs": 37, "Pa": 491, "F": 92}, "rms_displacement_along_one_axis_at_298_K_Å": null, "rms_displacement_along_one_axis_at_0_K_Å": null, "rms_displacement_by_axis_at_298_K_Å": null}, "structure": {"cell": {"a": 14.459, "b": 7.305, "c": 8.3, "beta": 122.63}, "sites": [["Cs", "8f", 0.1703, 0.0122, 0.1197], ["Pa", "4e", 0, 0.4693, 0.25], ["F", "4e", 0, 0.1653, 0.25], ["F", "8f", 0.0688, 0.3778, 0.0752], ["F", "8f", 0.1052, 0.3002, 0.7882], ["F", "8f", 0.1626, 0.38, 0.4725]], "relaxed_in": "r²SCAN", "starting_structure": "a measured one from the Crystallography Open Database"}, "ground_state": {"method": "r²SCAN", "program": "dft", "energy_above_hull_meV_per_atom": 0, "magnetic_order": "none"}, "notes_on_the_results": {"notes": ["The optical frequencies at Γ are without the shift of the longitudinal modes, which takes none above the highest.", "The zone's boundary is listed only where a wave doubles the cell. The softest mode there has 62% of its kinetic energy on F, 27% on Cs and 11% on Pa. F moves furthest.", "A mode at Γ or on the zone's boundary is too soft, beside the calculation's noise, to be sure of its frequency or that it's real, so the displacements are unsettled and may be far off, and the sums at 50 to 200 K are less sure than the rest."]}, "run_times": {"this_property": ["r²SCAN single point, 33 runs (20 atoms, 32 k-points): 22 to 31 s each on 4 vCPUs (AMD EPYC), summing to 15 min.", "r²SCAN single point, 106 runs (40 atoms, 16 k-points): 13 to 22 s each on 16 vCPUs (AMD EPYC), summing to 31 min.", "r²SCAN DFPT permittivity and Born charges with their ground state (20 atoms, 30 k-points): 2.5 min on 16 vCPUs (AMD EPYC).", "phonopy, phonon spectrum and thermal properties from given force constants (20 atoms): 10 s on 4 vCPUs (AMD EPYC).", "phonopy, phonon density of states from given force constants (20 atoms): 5 s on 4 vCPUs (AMD EPYC).", "phonopy, phonon dispersion from given force constants (20 atoms): 2 s on 4 vCPUs (AMD EPYC).", "Together these used 9.9 vCPU-hours."]}}